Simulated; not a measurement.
{"formula": "CsNpBr6", "space_group": "R-3m", "property": "Bader charges", "method": {"name": "r²SCAN+U (U = 1 eV on Np), with Bader's analysis of the density", "program": "our DFT code", "known_error": "In our tests on over 100 crystals, our DFT code's and VASP's mean charges of an element differed by 0.01 e in the median, and by about 0.3 e at most, in perchlorates, where our DFT code's match a calculation with all the electrons."}, "notes": ["A Bader charge is not an oxidation state: in a salt it's usually smaller, and in an alloy it also counts how the atoms share the space.", "Our own script averages the atoms' charges, and gives any maximum of the density on a bond between two like atoms of a non-metal or metalloid to those atoms.", "The values leave out spin–orbit coupling.", "The remaining notes are on the crystal's structure and ground state.", "The ground state's moments on neptunium are the spins alone, without the orbital moments that spin–orbit coupling brings. The real moments on neptunium, and their order, may be quite different, or they may vanish.", "r²SCAN+U can choose the wrong magnetic order, or give one to a crystal that really has none."], "caution": "The crystal's structure or ground state is in some doubt; see the notes after the results.", "structure": {"cell": {"a": 10.635, "c": 9.604}, "sites": [["Cs", "3a", 0, 0, 0], ["Np", "3b", 0, 0, 0.5], ["Br", "18h", 0.1189, 0.8811, 0.6628]], "relaxed_in": "r²SCAN+U (U = 1 eV on Np)", "starting_structure": "a calculated one from the Open Quantum Materials Database"}, "values": {"mean_charges_e": {"Cs": 0.89, "Np": 2.17, "Br": -0.51}, "mean_basin_volumes_Å3": {"Cs": 41.0, "Np": 18.4, "Br": 41.9}}, "ground_state": {"method": "r²SCAN+U", "program": "our DFT code", "energy_above_hull_meV_per_atom": 68, "magnetic_order": "antiferromagnetic"}, "notes_on_the_results": {"notes": ["The remaining notes are on the crystal's structure and ground state.", "An order of the f orbitals strains the crystal by up to 0.8% and shifts atoms by up to 0.02 Å, which is averaged out in the structure that is given."]}, "run_times": {"this_property": ["Our DFT code, r²SCAN+U single point with Bader charges (16 atoms, 72 k-points, spin-polarised): 57 s on 16 vCPUs (AMD EPYC)."]}}